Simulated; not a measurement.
{"formula": "C12H9Cl3N2Sn", "space_group": "P-1", "property": "effective masses", "method": {"name": "r²SCAN+rVV10 without spin–orbit coupling or phonons, as the bare bands' conductivity masses, averaged over each edge's carriers at 300 K", "program": "The DFT code and BoltzTraP2 26.3.1"}, "notes": ["A carrier's mass is the harmonic mean over directions.", "The distance to the next band is the least at one k-point, among the states within 0.1 eV of the edge.", "A density-of-states mass gives the effective density of states at 300 K, and can lie under the conductivity mass where a band isn't parabolic.", "Values are capped at 50 mₑ. A heavier mass is only rough, and the interpolation's noise can make it far too light.", "Coordinates of k are in the reciprocal axes of the conventional cell."], "caution": "The crystal's structure or ground state is in some doubt; see the notes after the results.", "structure": {"cell": {"a": 6.956, "b": 9.368, "c": 11.663, "alpha": 106.27, "beta": 102.86, "gamma": 102.61}, "sites": [["N", "2i", 0.2482, 0.4177, 0.4013], ["N", "2i", 0.2476, 0.5573, 0.4298], ["H", "2i", 0.2148, -0.0149, 0.095], ["H", "2i", 0.2147, 0.1208, 0.9396], ["H", "2i", 0.232, 0.1312, 0.3133], ["H", "2i", 0.2453, 0.4318, 0.611], ["H", "2i", 0.2451, 0.4005, 0.0024], ["H", "2i", 0.2578, 0.5742, 0.8282], ["H", "2i", 0.2469, 0.8459, 0.5201], ["H", "2i", 0.2575, 0.9861, 0.7346], ["H", "2i", 0.2642, 0.8497, 0.8903], ["Sn", "2i", 0.291, 0.6633, 0.2675], ["C", "2i", 0.2227, 0.1072, 0.1218], ["C", "2i", 0.2236, 0.1833, 0.0351], ["C", "2i", 0.2331, 0.1874, 0.2437], ["C", "2i", 0.239, 0.3418, 0.0701], ["C", "2i", 0.2442, 0.3447, 0.2778], ["C", "2i", 0.2492, 0.553, 0.6396], ["C", "2i", 0.2485, 0.631, 0.553], ["C", "2i", 0.2493, 0.4219, 0.1915], ["C", "2i", 0.2547, 0.6328, 0.7601], ["C", "2i", 0.2489, 0.7864, 0.5873], ["C", "2i", 0.2585, 0.7889, 0.7951], ["C", "2i", 0.2542, 0.8649, 0.7084], ["Cl", "2i", 0.0202, 0.7739, 0.2769], ["Cl", "2i", 0.3617, 0.7351, 0.0947], ["Cl", "2i", 0.3966, 0.1696, 0.5829]], "relaxed_in": "r²SCAN+rVV10", "starting_structure": "a measured one from the Crystallography Open Database"}, "values": {"electron_mass_mₑ": 13, "electron_masses_by_direction_mₑ": {"at 8° from [111]": 6.7, "at 16° from [1−10]": 19, "at 14° from [11−1]": 37}, "electron_density_of_states_mass_mₑ": 8.8, "effective_density_of_conduction_states_at_300_K_per_cm3": 6.6e+20, "conduction_bottom_at": "Γ", "distance_to_the_next_conduction_band_eV": 0.06, "hole_mass_mₑ": 3.6, "hole_masses_by_direction_mₑ": {"at 5° from the normal to the bc plane": 2.2, "at 5° from [011]": 2.5, "at 14° from [01−1]": "over 50"}, "hole_density_of_states_mass_mₑ": 4.6, "effective_density_of_valence_states_at_300_K_per_cm3": 2.4e+20, "valence_top_at": "zone-boundary point k = (0.5, −0.5, 0)", "distance_to_the_next_valence_band_eV": 0.46}, "ground_state": {"method": "r²SCAN+rVV10", "program": "dft", "energy_above_hull_meV_per_atom": 290, "magnetic_order": "none"}, "notes_on_the_results": {"notes": ["Holes, whose edge lies at the zone-boundary point k = (0.5, −0.5, 0): 2.23 mₑ at 5° from the normal to the bc plane, 2.55 at 5° from [011] and 270 at 14° from [01−1], with a harmonic mean of 3.55. Their density-of-states mass, with all bands and valleys, is 4.57 mₑ. At the edge's own wavevector, the next band lies 0.61 eV lower. Among the states within 0.1 eV of the edge, that vertical distance falls to about 0.46 eV.", "The remaining notes are on the crystal's structure and ground state.", "In our tests on crystals of molecules, so narrow a gap in r²SCAN+rVV10 was typically 25 to 40% narrower than HSE06's, which may itself be too narrow."], "on_the_method": {"known_error": "We have no test on crystals of molecules or on bands as narrow as its electrons' and holes', whose masses depend strongly on the functional, and whose real carriers often hop as small polarons."}}, "run_times": {"this_property": ["r²SCAN+rVV10 single point with band energies, 4 runs (54 atoms, 18 k-points): from 18 s (bands at 50 k-points) to 1.8 min (bands at 320 k-points) on 16 vCPUs, summing to 4.5 min.", "BoltzTraP2, band interpolation and Boltzmann transport (54 atoms, 4 bands, 310 irreducible k-points): 3 s on 4 vCPUs (Intel Xeon).", "Together these used 73 vCPU-minutes."]}}